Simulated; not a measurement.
{"material": "amorphous SiO₂/largely crystalline HfO₂ with an oxide layer of 75% P and 25% Nd", "family": "dipole layers between amorphous silica and largely crystalline hafnia", "design": {"dopant": "P", "codopant": "Nd", "share": 25}, "added_cations_1e14_per_cm2": {"Nd": 1.81, "P": 5.44}, "method": "Learned potentials made this structure. NEP89 quenched the two films, and PET-MAD relaxed them, and then, with every mass set to 25 u, melted the middle of the stack at 5000 K, held it at 3200 K for 4.5 ps, cooled it to 1400 K in 9 ps and then to 100 K, and relaxed it. r²SCAN in our DFT code at 500 eV (PAW, Γ point, dipole correction) then relaxed it for up to 12 steps, towards 0.12 eV/Å. Atoms tagged 0 stayed where the potentials put them, and those tagged 2 moved as one body. The undoped stacks' and crystalline oxides' values were calculated beforehand in our DFT code, with the same PAW files. A threshold shift is the vacuum step of a blank, which is the same stack with a layer of HfO₂, less this stack's. The learned potential is poor for open 4f shells, so it melted La in place of Nd, and only the DFT relaxation tells the two apart. There Nd is trivalent, with its 4f electrons held in the core, so their levels are left out of the gap. In trials with P alone, no chain of bonds joined the silica to the hafnia in 3 of 16 cells. The shift of such a cell is that of two separate faces with the oxide between them, and not of a bonded gate stack.", "check_against_measurements": "This method missed its check: for six elements, differences between mean shifts were 0.32 V off, where 0.25 was allowed and predicting no change gives 0.44. That supports a large change's direction, and not its size. The other quantities are unchecked. No measured shift was compared for Nd. No measured shift was compared for P.", "limits": "There is no silicon channel, gate metal or fixed charge, and the layer was put at the interface by hand. The potentials have no explicit long-range electrostatics. PET-MAD's energies favour large dipoles more than r²SCAN's do, so it probably exaggerates differences between layers. The slab's free faces can set its gap. The melt's height is fixed by an assumed volume for each oxide, which the added thickness mostly repeats.", "note": "This is one small glass. Its step scatters from glass to glass by 0.6 to 1.2 V, depending on the layer, so only the mean of many is a prediction. A state's shares are as our DFT code divides it among the atoms, and another division would give other shares.", "caution": "Some of these results are doubtful; see the notes after them.", "zero_of_the_shifts": "The blank only adds HfO₂ to HfO₂, which should shift nothing, yet its vacuum step lies 0.26 ± 0.05 V from that of the stack with no layer, for an unknown cause. So the zero of these shifts is unsure by about that much, and those from the blank were mostly more negative than the measured ones.", "threshold_shift_of_all_cells_V": {"mean": -0.706, "standard_error": 0.099, "cells": 126, "mean_from_the_stack_with_no_layer": -0.432}, "r2SCAN": {"vacuum_step_hafnia_less_silica_eV": 0.085, "slab_gap_eV": 3.615, "highest_filled_state_shares": {"O": 0.94, "Si": 0.0, "Hf": 0.04, "P": 0.0, "Nd": 0.02}, "lowest_empty_state_shares": {"O": 0.69, "Si": 0.28, "Hf": 0.0, "P": 0.02, "Nd": 0.0}, "threshold_shift_V": -1.629, "largest_force_left_eV_per_angstrom": 0.137, "dopants": {"Nd": {"effective_coordination_number": 5.13, "oxygen_bond_angstrom": 2.36, "share_of_its_oxygens_on_Si": 0.0, "share_of_its_oxygens_on_Hf": 0.64}, "P": {"effective_coordination_number": 3.71, "oxygen_bond_angstrom": 1.533, "share_of_its_oxygens_on_Si": 0.32, "share_of_its_oxygens_on_Hf": 0.36}}, "Si_O_Si_bridges": 45, "oxygens_on_one_Si": 7, "O_O_bonds": 0}, "structure_from_the_learned_potentials": {"cell_angstrom": [10.5, 10.5, 30.0], "elements": "O Si Si Si O O O Si O O O O O O O Si O O Si Si O O Si O O Si O O Si O Si O Si O Si O O O Si O O O O O Si Si O O O Si O O O O Si O O Si O O O O O Si O Si O Si Si Si O O O O O Hf O Hf O O Hf Hf Hf Hf Hf O O O Hf O O O O Hf O Hf O O O O O O O O O O O O O Hf O Hf Hf O Hf Hf O O O O Hf Hf O O O Hf O O Hf O Hf Hf Hf O O O Hf O O O O Hf O O P O O O P O O P O O O O O P P O O P O Nd O Nd O O O O", "tags": "11101010011010101100010010001110100001111110111101101010100001010011101011112111111121212122222122121222122212212221111121112221112222112212212111111111111111111111111111", "positions_angstrom": [[5.607, 6.631, 17.35], [6.113, 8.886, 10.274], [0.556, 10.415, 12.913], [6.634, 8.382, 7.379], [5.555, 4.412, 13.568], [3.826, 2.789, 8.694], [6.076, 10.316, 11.045], [9.465, 2.589, 8.146], [0.504, 2.255, 7.683], [9.292, 5.942, 12.541], [0.712, 7.911, 10.525], [0.215, 10.23, 7.64], [4.979, 6.058, 10.748], [9.564, 5.928, 5.959], [4.611, 8.41, 9.82], [0.152, 10.073, 6.005], [8.43, 1.555, 12.351], [7.311, 5.108, 11.138], [8.408, 1.641, 5.71], [4.251, 2.934, 7.154], [5.741, 6.997, 7.38], [4.436, 0.043, 13.149], [5.97, 5.375, 7.301], [7.142, 5.053, 6.238], [2.73, 6.242, 9.759], [5.689, 0.572, 5.972], [8.088, 7.968, 6.835], [10.138, 7.206, 8.27], [9.631, 2.062, 11.367], [0.885, 8.825, 12.871], [5.962, 4.869, 10.306], [8.391, 1.663, 7.344], [2.905, 2.373, 9.989], [6.766, 9.087, 8.821], [2.854, 0.858, 6.017], [1.548, 0.157, 5.345], [4.211, 0.313, 5.302], [1.62, 1.396, 9.709], [10.212, 6.852, 9.792], [6.071, 1.923, 12.726], [5.206, 3.594, 11.008], [6.781, 7.872, 11.34], [9.328, 2.316, 9.801], [4.683, 4.481, 6.855], [1.523, 7.668, 11.908], [3.852, 7.174, 10.5], [1.904, 0.695, 13.362], [7.209, 10.251, 13.448], [3.076, 2.492, 6.092], [5.093, 3.175, 12.572], [0.296, 5.327, 9.93], [6.43, 4.784, 8.737], [8.776, 7.061, 10.418], [9.149, 4.119, 7.75], [7.821, 6.589, 11.654], [2.651, 0.53, 7.628], [3.12, 7.918, 11.764], [9.586, 7.378, 6.736], [9.504, 0.503, 5.311], [8.792, 3.213, 5.311], [6.974, 1.133, 5.121], [0.122, 0.785, 11.592], [6.045, 9.573, 6.466], [3.314, 1.169, 12.752], [5.433, 1.809, 7.008], [8.686, 4.574, 6.256], [8.032, 1.652, 14.896], [5.926, 0.314, 12.561], [1.746, 5.248, 10.629], [1.196, 0.878, 8.261], [3.551, 1.416, 11.146], [10.424, 8.464, 5.839], [8.467, 10.492, 21.097], [1.734, 2.374, 17.416], [1.521, 2.66, 21.141], [8.394, 6.634, 19.534], [10.208, 1.267, 23.064], [3.307, 4.231, 20.828], [5.055, 5.249, 21.079], [6.782, 5.454, 19.332], [5.027, 1.386, 19.458], [10.236, 4.164, 20.813], [10.176, 9.472, 20.796], [6.781, 9.434, 20.743], [6.708, 5.046, 24.452], [1.479, 5.192, 20.963], [4.96, 8.998, 24.817], [4.885, 2.703, 21.204], [4.96, 7.63, 23.346], [6.831, 8.024, 19.311], [3.204, 3.796, 22.866], [6.708, 6.514, 23.058], [10.212, 3.795, 22.87], [10.208, 5.045, 24.455], [3.206, 1.266, 23.061], [8.434, 1.613, 19.372], [4.955, 3.749, 24.817], [1.461, 8.995, 24.818], [4.817, 7.938, 21.055], [10.207, 6.514, 23.062], [5.008, 10.421, 20.959], [1.46, 3.748, 24.829], [1.457, 0.938, 24.879], [8.458, 0.941, 24.878], [3.162, 0.558, 19.436], [8.454, 6.193, 24.876], [6.715, 3.794, 22.869], [4.959, 0.939, 24.871], [10.17, 5.663, 19.163], [4.959, 2.38, 23.346], [6.716, 9.043, 22.863], [1.363, 1.466, 19.422], [1.457, 7.63, 23.344], [1.457, 6.191, 24.876], [8.459, 7.632, 23.344], [1.507, 6.609, 19.452], [6.527, 2.864, 19.198], [10.112, 0.48, 19.289], [8.489, 5.225, 21.042], [1.487, 7.844, 21.185], [10.208, 10.292, 24.45], [3.154, 9.456, 20.77], [1.398, 10.476, 21.037], [7.094, 7.906, 15.658], [3.21, 6.515, 23.062], [6.71, 10.295, 24.448], [10.21, 9.044, 22.862], [10.304, 3.004, 19.224], [6.707, 4.046, 20.802], [8.641, 7.918, 21.128], [1.457, 2.382, 23.353], [8.46, 2.384, 23.351], [3.207, 10.291, 24.448], [8.463, 3.749, 24.828], [8.445, 2.698, 21.138], [0.101, 8.409, 19.029], [3.207, 5.044, 24.453], [6.712, 1.266, 23.059], [5.037, 1.297, 17.483], [4.96, 6.192, 24.879], [8.462, 8.998, 24.82], [5.202, 6.67, 19.486], [3.207, 9.043, 22.861], [3.364, 5.894, 19.417], [9.508, 4.58, 13.209], [1.537, 6.008, 12.1], [1.292, 10.108, 17.403], [9.969, 3.516, 12.131], [6.911, 6.789, 16.578], [9.725, 0.057, 13.892], [2.581, 8.505, 18.97], [8.348, 0.796, 13.741], [2.304, 3.737, 10.676], [7.984, 4.161, 13.638], [1.813, 4.769, 17.742], [6.839, 0.341, 19.238], [1.327, 7.41, 17.25], [6.829, 5.18, 13.985], [2.748, 3.543, 17.596], [7.014, 6.479, 13.255], [3.702, 2.685, 13.261], [1.317, 8.748, 17.956], [3.357, 3.181, 19.05], [10.083, 4.102, 17.099], [10.301, 4.515, 14.455], [6.251, 2.713, 16.631], [8.47, 2.538, 17.514], [8.175, 6.311, 17.35], [3.884, 3.703, 16.637], [6.769, 5.315, 15.507]]}, "structure_after_r2SCAN": {"cell_angstrom": [10.5, 10.5, 30.0], "elements": "O Si Si Si O O O Si O O O O O O O Si O O Si Si O O Si O O Si O O Si O Si O Si O Si O O O Si O O O O O Si Si O O O Si O O O O Si O O Si O O O O O Si O Si O Si Si Si O O O O O Hf O Hf O O Hf Hf Hf Hf Hf O O O Hf O O O O Hf O Hf O O O O O O O O O O O O O Hf O Hf Hf O Hf Hf O O O O Hf Hf O O O Hf O O Hf O Hf Hf Hf O O O Hf O O O O Hf O O P O O O P O O P O O O O O P P O O P O Nd O Nd O O O O", "tags": "11101010011010101100010010001110100001111110111101101010100001010011101011112111111121212122222122121222122212212221111121112221112222112212212111111111111111111111111111", "positions_angstrom": [[6.448, 6.701, 17.201], [6.296, 8.797, 10.328], [0.702, 10.308, 12.802], [6.634, 8.382, 7.379], [5.823, 4.346, 13.602], [3.826, 2.789, 8.694], [6.201, 10.19, 11.149], [9.465, 2.589, 8.146], [0.504, 2.255, 7.683], [9.611, 5.703, 12.571], [1.265, 7.899, 10.316], [0.215, 10.23, 7.64], [5.31, 5.927, 11.068], [9.564, 5.928, 5.959], [4.826, 8.21, 9.931], [0.152, 10.073, 6.005], [8.545, 1.365, 12.278], [7.754, 5.143, 10.856], [8.408, 1.641, 5.71], [4.251, 2.934, 7.154], [5.741, 6.997, 7.38], [4.516, -0.001, 13.165], [5.97, 5.375, 7.301], [7.142, 5.053, 6.238], [3.14, 6.023, 9.856], [5.689, 0.572, 5.972], [8.088, 7.968, 6.835], [10.138, 7.206, 8.27], [9.738, 1.877, 11.294], [1.09, 8.743, 12.751], [6.258, 4.824, 10.358], [8.391, 1.663, 7.344], [2.963, 2.306, 9.994], [6.766, 9.087, 8.821], [2.854, 0.858, 6.017], [1.548, 0.157, 5.345], [4.211, 0.313, 5.302], [1.644, 1.386, 9.703], [10.57, 6.923, 9.759], [6.232, 1.809, 12.858], [5.631, 3.481, 11.053], [7.143, 7.779, 11.221], [9.347, 2.223, 9.764], [4.683, 4.481, 6.855], [1.808, 7.612, 11.846], [4.164, 6.979, 10.689], [1.986, 0.703, 13.232], [7.342, 10.133, 13.514], [3.076, 2.492, 6.092], [5.34, 3.11, 12.618], [0.598, 5.367, 9.773], [6.43, 4.784, 8.737], [9.38, 7.245, 10.765], [9.149, 4.119, 7.75], [8.2, 6.525, 11.635], [2.651, 0.53, 7.628], [3.417, 7.739, 11.924], [9.586, 7.378, 6.736], [9.504, 0.503, 5.311], [8.792, 3.213, 5.311], [6.974, 1.133, 5.121], [0.185, 0.559, 11.45], [6.045, 9.573, 6.466], [3.444, 1.145, 12.703], [5.433, 1.809, 7.008], [8.686, 4.574, 6.256], [8.343, 1.566, 14.816], [6.044, 0.213, 12.659], [1.962, 5.173, 10.617], [1.196, 0.878, 8.261], [3.67, 1.322, 11.079], [10.424, 8.464, 5.839], [9.494, 10.285, 20.872], [2.687, 2.316, 17.032], [2.539, 2.451, 20.914], [9.38, 6.428, 19.261], [11.231, 1.052, 22.815], [4.303, 4.028, 20.604], [6.07, 5.041, 20.865], [7.754, 5.236, 19.038], [6.052, 1.15, 19.202], [11.231, 3.946, 20.564], [11.198, 9.24, 20.549], [7.805, 9.244, 20.525], [7.731, 4.83, 24.203], [2.453, 4.991, 20.654], [5.982, 8.782, 24.568], [5.88, 2.5, 20.931], [5.982, 7.414, 23.097], [7.828, 7.818, 19.128], [4.226, 3.58, 22.617], [7.73, 6.298, 22.809], [11.234, 3.58, 22.62], [11.23, 4.829, 24.206], [4.229, 1.051, 22.812], [9.461, 1.383, 19.133], [5.978, 3.533, 24.568], [2.483, 8.779, 24.569], [5.81, 7.728, 20.856], [11.23, 6.299, 22.813], [6.021, 10.198, 20.72], [2.483, 3.532, 24.58], [2.48, 0.722, 24.63], [9.48, 0.726, 24.629], [4.184, 0.33, 19.185], [9.477, 5.977, 24.627], [7.738, 3.578, 22.62], [5.982, 0.724, 24.622], [11.124, 5.432, 18.809], [5.981, 2.164, 23.096], [7.738, 8.828, 22.614], [2.393, 1.238, 19.194], [2.48, 7.414, 23.094], [2.48, 5.976, 24.627], [9.481, 7.416, 23.095], [2.506, 6.369, 19.118], [7.54, 2.656, 18.971], [11.124, 0.254, 19.052], [9.488, 5.024, 20.764], [2.506, 7.645, 20.923], [11.231, 10.076, 24.2], [4.157, 9.233, 20.53], [2.411, 10.283, 20.778], [7.866, 7.838, 15.374], [4.232, 6.3, 22.813], [7.733, 10.079, 24.199], [11.233, 8.828, 22.613], [11.357, 2.768, 18.985], [7.715, 3.851, 20.561], [9.692, 7.693, 20.86], [2.48, 2.167, 23.104], [9.483, 2.168, 23.102], [4.23, 10.075, 24.199], [9.486, 3.534, 24.578], [9.466, 2.494, 20.881], [1.137, 8.194, 18.756], [4.23, 4.828, 24.204], [7.734, 1.05, 22.809], [6.028, 1.189, 17.253], [5.982, 5.976, 24.63], [9.484, 8.782, 24.57], [6.186, 6.482, 19.313], [4.23, 8.827, 22.612], [4.376, 5.674, 19.196], [9.764, 4.319, 13.161], [1.679, 5.969, 12.037], [2.333, 9.972, 17.23], [10.208, 3.279, 12.051], [7.725, 6.808, 16.395], [9.884, -0.125, 13.795], [3.603, 8.277, 18.707], [8.526, 0.644, 13.691], [2.407, 3.637, 10.75], [8.204, 3.939, 13.44], [2.791, 4.666, 17.548], [7.865, 0.123, 18.994], [2.348, 7.3, 16.903], [7.167, 5.047, 13.91], [3.717, 3.435, 17.364], [7.312, 6.323, 13.119], [3.863, 2.676, 13.151], [2.35, 8.578, 17.702], [4.222, 2.966, 18.812], [11.149, 3.808, 16.896], [10.552, 4.148, 14.402], [7.247, 2.762, 16.607], [9.484, 2.345, 17.297], [9.007, 6.294, 17.067], [4.896, 3.673, 16.479], [7.353, 5.222, 15.395]]}, "notes_on_the_results": {"known_limit": "Where our DFT code holds a lanthanide's 4f shell in the core, it uses pslibrary's PAW files with an added f projector. That projector was set by agreement with VASP, so a repeat in VASP isn't wholly independent. "}, "run_times": ["melt and quench of 2 cells with the learned potential PET-MAD, 64 runs (170 atoms): 2,519 to 5,143 s each on 4 vCPUs (AMD EPYC, Intel Xeon).", "r²SCAN relaxation in our DFT code, 127 runs (170 atoms): 147 to 1,183 s each on 16 vCPUs (AMD EPYC, Intel Xeon).", "HSE06 single point in our DFT code, 4 runs (170 atoms): 701 to 963 s each on 16 vCPUs (Intel Xeon).", "r²SCAN relaxation in our DFT code (170 atoms): 905 s on 16 vCPUs (Intel Xeon)."]}